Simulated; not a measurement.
{"formula": "AuSe", "space_group": "C2/m", "property": "relaxed structure and ground state", "method": {"name": "r²SCAN-L", "program": "VASP 6.6.1", "in_general": "The crystal is relaxed with density functional theory in VASP, a plane-wave PAW code, using r²SCAN-L, a meta-GGA functional that takes the density's Laplacian in place of the orbitals' kinetic energy, with spin. DFT starts from a learned potential's guess (PET-MAD or PET-OMat) where that lies near the starting structure, and from the starting structure too where the guess goes far. A few collinear magnetic orders are tried wherever a moment survives, and the relaxation keeps the starting symmetry unless such an order lowers it. All this is at 0 K, for perfectly ordered crystals, without zero-point energy, spin–orbit coupling, a Hubbard U or long-range dispersion forces. VASP gives the energies, forces and stresses, and our own optimiser moves the atoms and the cell, with the stress corrected for the finite cutoff. With moments it converges badly in VASP at these settings. In our tests on 16 small magnets a tenth of its runs failed, and only four crystals had a result after four or more hours on 16 CPUs. Four elements that it doesn't take here converged in it to energies that seem too low by over 0.1 eV per atom, and a compound could do the same.", "caveats": ["In our tests this functional took one or more elements, which it isn't run on, to energies that seem too low by over 0.1 eV per atom. A compound could do the same.", "Another known form has the same space group, so a measurement may be of that."]}, "values": {"volume_Å3_per_atom": 25.61, "density_g_per_cm3": 8.94, "formation_energy_eV_per_atom": -0.122, "band_gap_eV": 0.21, "least_direct_gap_eV": 1.09, "magnetic_order": "none"}, "structure": {"cell": {"a": 8.926, "b": 3.717, "c": 6.384, "beta": 104.67}, "sites": [["Au", "2a", 0, 0, 0], ["Au", "2d", 0, 0.5, 0.5], ["Se", "4i", 0.1495, 0, 0.7272]], "relaxed_in": "r²SCAN-L", "starting_structure": "a measured one from the Crystallography Open Database", "before_relaxation": {"space_group": "C2/m", "cell": {"a": 8.355, "b": 3.663, "c": 6.262, "beta": 106.03}, "sites": [["Au", "2a", 0, 0, 0], ["Au", "2d", 0, 0.5, 0.5], ["Se", "4i", 0.162, 0, 0.732]]}}, "measured": ["Measured at an unlisted temperature: a = 8.355 Å, b = 3.663 Å, c = 6.262 Å and β = 106.03° (Rabenau and Schulz, Journal of the Less Common Metals, 1976; COD 1510294). The relaxed volume is 11.2% larger. In the measured cell, the relaxed fractional coordinates put every atom within 0.10 Å of its measured place."], "notes_on_the_results": {"notes": ["Relaxed AuSe: space group C2/m, 4 atoms in the primitive cell, 25.61 Å³ per atom, 8.94 g/cm³", "Neighbours: Au1 has 2 Se at 2.45 Å (180° apart). Au2 has 4 Se at 2.52 Å [AuSe₄ square, angles 85 to 95°]. Se has 3 Au (1 at 2.45 and 2 at 2.52 Å). The shortest Au–Au distance is 3.69 Å.", "The strongest bonds, judged by their lengths, form layers, and the shortest contact between those is Au–Se at 3.68 Å.", "Formation energy: −0.122 eV per atom, from fcc Au (space group Fm-3m) and trigonal Se (space group P3_121).", "Magnetism: no moments survive from a start with parallel spins.", "Band gap (r²SCAN-L): 0.21 eV, indirect, from a point near k = (0.87, 0, −0.41) to a point near k = (1, 0.29, 0). The least direct gap is 1.09 eV, at a point near k = (0.83, 0.26, 0.14). Here k is in the reciprocal axes of the conventional cell."]}, "run_times": {"this_calculation": ["VASP, r²SCAN-L single point, 2 runs (4 atoms): 87 s (50 k-points, spin-polarised, light settings) and 3.2 min (240 k-points) on 4 vCPUs (AMD EPYC).", "The learned potential PET-OMat, finite-difference Hessian to precondition DFT's relaxation, 3 runs (4 atoms): 9 to 10 s each on 4 vCPUs (AMD EPYC), summing to 28 s.", "VASP, r²SCAN-L relaxation, 3 runs (4 atoms): from 3.8 min (98 k-points, 3 steps) to 6.2 min (200 k-points, 3 steps) on 16 vCPUs, summing to 14 min.", "VASP, r²SCAN-L single point with band energies (4 atoms, 200 k-points, bands at 437 k-points): 4.5 min on 16 vCPUs (AMD EPYC).", "Together these used 5.2 vCPU-hours."]}}